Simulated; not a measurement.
{"formula": "HoCuS2", "space_group": "Pnma", "property": "electric field gradients and quadrupole couplings", "method": {"name": "r²SCAN", "program": "our DFT code", "known_error": "In our tests on 74 crystals, 83 quadrupole couplings of various elements lay typically 10% from the measured ones, and within 25% four times in five, though small ones can be far off."}, "notes": ["The gradients are for atoms at rest. Vzz is the tensor's principal value of largest size. A coupling is the size of eQVzz/h, for the isotope's tabulated quadrupole moment Q (Stone, IAEA, INDC(NDS)-0833, 2021). A site's number counts its element's sites in the structure's order.", "Any hyperfine field from the 4f moments of Ho is left out.", "The remaining notes are on the crystal's structure and ground state.", "Ho is calculated as trivalent, with its 4f electrons held in the core, so their moment and levels are left out. Its PAW file is pslibrary's, regenerated with an added f projector that was set by agreement with VASP.", "r²SCAN puts Cu's and Ag's filled d levels too high, so such a compound's gap is typically 0.6 to 1.1 eV too narrow, and can close."], "values": {"sites": {"Ho": {"Vzz_1e21_V_per_m2": null}, "Cu": {"Vzz_1e21_V_per_m2": -3.03, "asymmetry": 0.05, "Vzz_axis": "towards a neighbouring S", "isotope": "63Cu", "quadrupole_coupling_size_MHz": 16.1, "highest_NQR_line_MHz": 8.06}, "S1": {"Vzz_1e21_V_per_m2": 4.57, "asymmetry": 0.23, "isotope": "33S", "quadrupole_coupling_size_MHz": 7.67, "highest_NQR_line_MHz": 3.87}, "S2": {"Vzz_1e21_V_per_m2": -5.05, "asymmetry": 0.13, "isotope": "33S", "quadrupole_coupling_size_MHz": 8.47, "highest_NQR_line_MHz": 4.25}}}, "structure": {"cell": {"a": 13.345, "b": 3.925, "c": 6.225}, "sites": [["Ho", "4c", 0.1342, 0.25, 0.0009], ["Cu", "4c", 0.4562, 0.25, 0.1225], ["S", "4c", 0.2965, 0.25, 0.258], ["S", "4c", 0.4606, 0.25, 0.7452]], "relaxed_in": "r²SCAN", "starting_structure": "a measured one from the Crystallography Open Database"}, "ground_state": {"method": "r²SCAN", "program": "our DFT code", "energy_above_hull_meV_per_atom": 0, "magnetic_order_without_4f_moments": "none"}, "notes_on_the_results": {"notes": ["In 10²¹ V/m², Vzz comes out as −2.22 (asymmetry 0.53) at Ho. That isn't given as a value, since the 4f electrons are frozen as a round shell, which leaves out their own gradient.", "Among the atoms of Cu, Vzz lies along 2 different directions.", "By Löwdin's projections, Cu's d orbitals hold 9.80 electrons, and dxy + dx²−y² − (dxz + dyz)/2 − dz² is −0.01, with z along the axis of Vzz. These counts move charge from anions to cations, so they compare only between sites with like neighbours, and to about 0.03 electron. A positive imbalance makes Vzz more positive, but uneven p orbitals, which aren't counted, often outweigh it."]}, "run_times": {"this_property": ["Our DFT code, r²SCAN single point with electric field gradients (16 atoms, 112 k-points): 30 s on 4 vCPUs (AMD EPYC).", "Our DFT code, r²SCAN single point (16 atoms, 112 k-points): 33 s on 4 vCPUs (AMD EPYC).", "Together these used 4.2 vCPU-minutes."]}}